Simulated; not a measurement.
{"property": "core-level binding energies and their shifts (XPS)", "surface": "bare AlN(10-10)", "species": "GeH4 (germane), after a reaction on the surface. It is split into GeH3 (bonded to the surface's N) and H (bonded to the surface's Al). Within the adsorbate 1 Ge–H bond opened.", "structure_from": "r²SCAN+rVV10 in our DFT code relaxed it, after a search with a learned potential. That search was for the whole adsorbate and met this product on the way, so other products may lie lower, and the barrier to it wasn't calculated. In that functional it lies at -2.05 eV from the clean slab and the free adsorbate.", "series": ["Core levels of the products of the adsorption of the hydrides of Ge, As, Se and Br on bare AlN(10-10), changing the element", "Core levels of the products of the adsorption of GeH4 on the bare nonpolar faces of hexagonal semiconductors, changing the compound"], "slab": "The slab was cut from the bulk crystal, with 4 bilayers and a bare, relaxed back. The lowest 2 are held. Here its cell has 48 Al, 48 N, Ge and 4 H in all, on 0.93 nm², which makes 1.08 of the added species per nm².", "definition": "A binding energy is the energy that takes one electron out of that atom's core shell, with the other electrons relaxed and the nuclei held, as in the main line of an X-ray photoelectron spectrum (XPS). It counts from the clean face's vacuum level, with the substrate's own lines held where they are on the clean face, as spectra are aligned in practice. A measured spectrum counts from the sample's Fermi level, and so lies several eV lower, so it's the distances between the lines here, the substrate's included, that compare with one. A shift is this line less the other, so that a positive one is a higher binding energy. Its initial-state part is the change in the depth of the shell's Kohn–Sham level without a hole, and its final-state part is the rest, which is negative where the hole is better screened. Satellites, multiplets and vibrations are left out.", "method": "Plane-wave PAW DFT in VASP 6.6.1, in r²SCAN, HSE06 and PBEsol, all on that one structure, with a cutoff of 450 eV, real-space projectors, Gaussian smearing of 0.05 eV, the Γ point, and the Coulomb kernel cut off across the vacuum. The PAW files are Al_GW, N_GW, Ge_d and H. Each energy is the difference of two self-consistent total energies, with and without the hole (ΔSCF). The hole is spherical and has no spin, and the rest of the core is frozen. The runs have no spin. The electron leaves the slab. Our own classical correction turns the thin slab, with a hole in every cell, into a thick solid with one hole. It treats the hole as a charge in a layered dielectric (after Komsa and Pasquarello, Phys. Rev. Lett. 110, 095505, 2013), whose permittivity is the slab's own answer to a field in r²SCAN. With a hole the bands' fillings are held, with few or no empty bands, so VASP's warnings of too few bands and of their order are expected. The energy is minimised until a step gains under 3 meV, or for at most 16 steps (twice, if those still gain over 30), in PBEsol from the ground state's orbitals, and then in each other functional from the last one's. That aims at the state which grows out of the ground state, though where the hole pulls an empty level down, electrons can drift into it. Ge's 3d shell is in the valence, so a hole in its 3p shell stands in for one in 3d. Charges are Bader's, from critic2, and count the hole's own. They're only a rough guide to a shift, since a hole makes its atom's basin swell, and the border between two atoms of one element moves easily. So a species' gain of Bader electrons overstates what the hole draws from the slab, most of all where its atom is bonded to the surface. A bond here is a distance within about 0.4 Å of the sum of two covalent radii.", "scale": "The calculation gives only differences, so each functional is made to match one measured line of each element, which no shift depends on: Ge 3d5/2 at 36.85 eV in GeH4 gas (our estimate from the unresolved doublet's 36.9 eV in Perry and Jolly, 1973, on a later calibration); N 1s at 405.52 eV in NH3 gas (as given by Jana and Herbert, 2023); Al 2p3/2 at 72.7 eV from the Fermi level in aluminium (as given by Preobrajenski et al., 2021), with HSE06 made to match r²SCAN on AlCl3 gas instead. ", "known_errors": "Our lab check was on OH, water and small molecules on oxides, half of them on TiO₂. r²SCAN missed 14 measured shifts between two lines of one element in one sample by 0.30 eV on average, or 11% of their mean size (HSE06 by 0.31 eV and PBEsol by 0.29 eV), and by 1.1 at most, and had the right sign in 14 of the 14 of 0.2 eV or more. It missed 4 distances between lines of unlike elements by 0.34 eV on average, or 0.16% (HSE06 by 0.26 eV and PBEsol by 0.53 eV), and by 0.5 at most. That met our own marks. It had no case like this one, with such a species on this sort of substrate, so these values' errors may be larger. The scale of Al is set in a metallic crystal, and carries over to other materials less well. On such scales r²SCAN's binding energies of gases were off from measurements by -0.1 to +0.1 eV for Sn, -1.2 to -0.3 eV for Ti, -1.1 to -0.3 eV for Cr, +0.3 to +0.4 eV for Fe and +0.2 to +0.9 eV for Co (at most 0.3%), and no other element was tested. A distance between such a line and another element's has that error too, and shifts between like compounds should be surer. On the molecules by which we chose the PAW files, r²SCAN's shifts differed on average from those of all-electron PySCF, whose whole core relaxes, by 0.04 eV for Ge (1%; 5 molecules; 0.10 eV in the final-state part alone), 0.04 eV for N (1%; 8 molecules; 0.02 eV in the final-state part alone) and 0.15 eV for Al (6%; 6 molecules; 0.09 eV in the final-state part alone). In tests on a few insulators and semiconductors, a line moved by 0.03 eV on average and 0.16 at most with the holes twice as far apart, at the same coverage (21 holes, in PBEsol); by 0.03 eV on average and 0.10 at most with a thicker slab (9 holes, in PBEsol); by 0.01 eV on average and 0.08 at most with a finer k-mesh (15 holes, in PBEsol); by 0.03 eV on average and 0.13 at most with a cutoff of 600 eV and exact projectors (9 holes, in r²SCAN). Between our thin slabs of one compound, the distance of the substrate's own lines from each other varies by up to about 0.4 eV (0.7 in SrTiO₃). No shift of a surface species from a free molecule was checked against measurements, and such a one also has the error of the face's vacuum level. The lines are for this coverage, and include the field of the species in the other cells. In three PBEsol tests outside metals, a quarter of the coverage moved a line by 0.14 to 0.37 eV, or 14 to 27% of the species' change to the vacuum level. A line also depends on its structure: bonds 0.02 Å shorter moved one molecule's Hf 4f by 0.22 eV.", "substrate": {"about": "Its own lines are of a hole on one atom near the clean slab's middle, which is only 4 Å under its outermost atoms, moved by their initial-state shifts to the mean of that element's atoms there.", "binding_energy_eV": {"Al 2p3/2": {"r²SCAN": 77.53, "HSE06": 77.4, "PBEsol": 77.48}, "N 1s": {"r²SCAN": 401.11, "HSE06": 401.12, "PBEsol": 401.35}}, "electronic_permittivity_in_the_slab's_middle_in_r²SCAN": 4.3, "change_of_the_vacuum_level_from_the_clean_face's_in_r²SCAN_eV": -0.07}, "lines": [{"line": "Ge 3d5/2", "atom": "Ge1", "which_is": "Ge in GeH3, bonded to 3 H, and to N of the surface", "atoms_like_it_with_itself": 1, "bond_lengths_ang": {"H": [1.52, 1.52, 1.63], "surface N": [1.85]}, "height_over_the_clean_face's_outermost_heavy_atom_ang": 1.8, "binding_energy_eV": {"r²SCAN": 36.11, "HSE06": 36.16, "PBEsol": 36.04}, "shifts": [{"from": "free GeH4's Ge bonded to 4 H", "eV": {"r²SCAN": -0.74, "HSE06": -0.69, "PBEsol": -0.81}, "initial-state_part_in_r²SCAN_eV": 1.13, "final-state_part_in_r²SCAN_eV": -1.87}], "in_r²SCAN": {"bader_charge_without_and_with_the_hole_e": [1.51, 1.54], "species'_gain_of_bader_electrons_with_the_hole": 0.41, "correction_for_the_hole's_images_already_included_eV": 3.55}}, {"line": "N 1s", "atom": "N2", "which_is": "surface N bonded to 3 Al, and to Ge of the species", "atoms_like_it_with_itself": 1, "bond_lengths_ang": {"Al": [1.9, 1.9, 1.95], "species Ge": [1.85]}, "height_over_the_clean_face's_outermost_heavy_atom_ang": 0.0, "binding_energy_eV": {"r²SCAN": 402.04, "HSE06": 402.08, "PBEsol": 402.24}, "shifts": [{"from": "the substrate's own line", "eV": {"r²SCAN": 0.93, "HSE06": 0.96, "PBEsol": 0.89}, "initial-state_part_in_r²SCAN_eV": 0.78, "final-state_part_in_r²SCAN_eV": 0.15}], "in_r²SCAN": {"bader_charge_without_and_with_the_hole_e": [-2.11, -1.62], "correction_for_the_hole's_images_already_included_eV": 3.38}}, {"line": "Al 2p3/2", "atom": "Al3", "which_is": "surface Al bonded to H and 3 N", "atoms_like_it_with_itself": 1, "bond_lengths_ang": {"H": [1.61], "N": [1.88, 1.88, 1.95]}, "height_over_the_clean_face's_outermost_heavy_atom_ang": 0.1, "binding_energy_eV": {"r²SCAN": 77.95, "HSE06": 77.84, "PBEsol": 77.87}, "shifts": [{"from": "the substrate's own line", "eV": {"r²SCAN": 0.41, "HSE06": 0.43, "PBEsol": 0.39}, "initial-state_part_in_r²SCAN_eV": 0.23, "final-state_part_in_r²SCAN_eV": 0.18}], "in_r²SCAN": {"bader_charge_without_and_with_the_hole_e": [2.36, 2.54], "correction_for_the_hole's_images_already_included_eV": 3.34}}], "agreement_of_the_functionals": {"shifts_whose_sign_they_agree_on": 3, "shifts_whose_sign_they_disagree_on": 0, "their_mean_span": "0.07 eV, or 11% of the shifts' mean size"}, "clean_face's_top_atoms'_binding_energies_in_r²SCAN_eV": ["N bonded to 3 Al, 0.0 Å deep: 400.17", "Al bonded to 3 N, 0.2 Å deep: 78.31", "Al bonded to 4 N, 0.8 Å deep: 77.14", "N bonded to 4 Al, 0.8 Å deep: 401.69"], "structure": {"about": "In Å, with z along the outward normal. The atoms with lines are numbered, and the rest of the species and the slab's nearest atoms follow.", "cell_ang": [[10.556, 0.0, 0.0], [-4.685, 8.773, 0.0], [0.0, 0.0, 22.0]], "atoms": ["Ge1 0.00 0.00 0.00", "N2 0.30 -0.57 -1.73", "Al3 1.22 -2.28 -1.64", "H -1.02 -0.82 0.76", "H 1.25 0.39 0.76", "H -0.76 1.42 -0.20", "H 1.33 -2.49 -0.05", "N 0.13 -3.49 -2.60", "N 2.83 -2.05 -2.60", "Al -1.37 -0.82 -2.60", "Al 1.45 0.68 -2.60", "Al -1.19 2.24 -1.87", "N -2.21 0.86 -2.61", "N 0.51 2.32 -2.61", "Al -3.67 3.59 -2.53", "Al -0.95 5.05 -2.53", "N -2.02 3.79 -1.78", "N -1.05 -1.30 -4.41", "N 1.67 0.14 -4.41", "N 3.05 0.86 -1.76", "N -2.41 -2.05 -1.76", "Al 3.87 -0.69 -1.96", "Al -1.58 -3.61 -1.96", "Al -0.15 -2.98 -4.42", "Al 2.55 -1.53 -4.42"]}, "run_times": ["the ground state of a slab in VASP, in PBEsol and then r²SCAN and then HSE06, with its answer to a field (101 atoms): 505 s on 16 vCPUs (Intel Xeon).", "a core hole of a slab in VASP, in PBEsol and then r²SCAN and then HSE06, 3 runs (101 atoms): 316 to 460 s each on 16 vCPUs (AMD EPYC, Intel Xeon)."]}